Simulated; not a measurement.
{"formula": "Ca2NiN2", "space_group": "I4/mmm", "property": "vacancy", "of": {"defect": "Ni vacancy", "charge": 0}, "method": {"name": "r²SCAN supercell, relaxed in a fixed cell", "program": "dft", "known_error": "In 25 pure metals the vacancy's energy was 0.3 eV from the measured one on average and up to 1.1 eV off, and five vacancies other than O's in compounds with a gap were 0.2 to 1.1 eV too low; no alloy or metallic compound was checked, and of magnetic compounds only two oxides, whose O vacancies were 0.3 and 0.9 eV too high."}, "notes": ["It is in an antiferromagnetic supercell of 60 atoms that repeats every 10.1 Å.", "In the compound the chemical potential of Ni is at most its element's, and wherever it is lower, the vacancy costs less by as much.", "Only the neutral defect was calculated, though in a crystal with a gap a charged one may cost less.", "The remaining notes are on the crystal's structure and ground state.", "r²SCAN can choose the wrong magnetic order, or give one to a crystal that really has none."], "caution": "The crystal's structure or ground state is in some doubt; see the notes after the results.", "structure": {"cell": {"a": 3.558, "c": 12.069}, "sites": [["Ca", "4e", 0, 0, 0.3476], ["Ni", "2a", 0, 0, 0], ["N", "4e", 0, 0, 0.1444]], "relaxed_in": "r²SCAN", "starting_structure": "a measured one from the Crystallography Open Database"}, "values": {"formation_energy_with_its_atom_put_in_its_element_eV": 2.49, "the_same_with_no_atom_moved_eV": 3.68, "element_as": "ferromagnetic fcc Ni (space group Fm-3m)", "change_of_net_moment_muB": null}, "ground_state": {"method": "r²SCAN", "program": "dft", "energy_above_hull_meV_per_atom": 0, "magnetic_order": "antiferromagnetic"}, "notes_on_the_results": {"notes": ["Relaxing moves the nearest atoms: 2 N by between 1.13 Å inwards and 0.12 Å outwards. That counts only the distance from the site, and the whole move is up to 2.36 Å. The distances that shorten by 0.4 Å or more, to under 3.6 Å, are 1 N–N from 3.49 to 1.25 Å and 4 Ca–N from 4.38 to 2.85 Å.", "It has a net moment of 0.35 μB. This cell's electrons don't divide between the spins in whole numbers, as a lone defect's would, so its moment is unsure. The crystal's gap in r²SCAN is 0.93 eV, and the vacancy leaves 1.0 electrons in it, about 0.3 eV above the valence band, and 2.0 electrons in levels about 0.1 eV under the conduction band. Further filled levels lie up to about 0.2 eV above the valence band. In so small a cell, the vacancy's energy can lie 0.5 eV from a lone one's.", "A learned potential (PET-OMat) gave DFT its first guess. It also pushed the atoms around this vacancy to look for other minima, and the lowest that it reached in that way led DFT to the form that counts. Such a search can miss a still lower one. A further starting structure for DFT had a new bond between two of the vacancy's anions. That gave no clearly lower form. Also relaxed: the same site from a starting structure with bonded anions, 0.49 eV higher (its largest move is N's 1.11 Å, its shortest new contact is N–N at 1.26 Å and its highest filled level lies about 0.8 eV above the valence band); the same site from the undistorted crystal, 1.02 eV higher (its largest move is N's 0.21 Å).", "The remaining notes are on the crystal's structure and ground state.", "Without a U, the gap in r²SCAN of a compound with moments on an open d shell can be several times too narrow."]}, "run_times": {"this_property": ["The learned potential PET-OMat, relaxations of a supercell with a vacancy (59 atoms, 1 defect position): 87 s on 16 vCPUs (AMD EPYC).", "r²SCAN relaxation in a fixed cell, 4 runs (16 k-points, spin-polarised): from 49 s (60 atoms, 4 steps) to 88 s (59 atoms, 8 steps) on 16 vCPUs (AMD EPYC), summing to 4.2 min.", "r²SCAN single point, 6 runs (59 atoms, spin-polarised): from 25 s (16 k-points) to 1.7 min (45 k-points) on 16 vCPUs (AMD EPYC), summing to 4.6 min.", "r²SCAN single point, 2 runs (10 atoms, spin-polarised): 11 s (96 k-points) and 20 s (270 k-points) on 4 vCPUs (AMD EPYC).", "Together these used 2.8 vCPU-hours.", "Its runs, timed or not, include those on the perfect crystal, but not any shared ones behind its element's energy."]}}